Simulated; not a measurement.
{"material": "amorphous In₈₁Sn₁₉ oxide", "family": "amorphous oxide semiconductors", "design": {"base": "In", "second": "Sn", "second_percent": 19, "third": null, "third_percent": 0, "fourth": null, "fourth_percent": 0}, "nominal_atomic_percent": {"In": 31.21, "O": 61.46, "Sn": 7.32}, "method": "One cell of this glass, which learned potentials quenched from the melt and DFT then relaxed. One cell's values scatter about the glass's. Springs kept the hot anions from pairing. So fast a quench leaves more disorder than a real glass has, and the composition may really crystallise or unmix. VASP then calculated the cells in r²SCAN+rVV10 at one k-point, without spin. A cell counts as relaxed if no force is over 0.15 eV/Å. A learned potential proposes how the ions follow a strain or a field, and directions in which it slides are pinned. That can leave one cell's modulus a fifth too high. The moduli are Voigt's averages, an upper bound. Neighbours are counted within 1.32 times the cation's usual distance to its three nearest anions, and their means are over the cations. The mean bond length averages each kind of bond's median. The formation energy is from the elements' crystals and molecules, whose runs had their own cutoff and k-meshes, with no correction. The electrons' responses are plain r²SCAN's. ε∞ is from our DFT code, by perturbation theory on a 3×3×3 mesh, with the cells as VASP had relaxed them. The ions' part of κ is VASP's, with Born charges from a finite field at one k-point. The spectrum is VASP's, of independent electrons on a 3×3×3 mesh, with the empty bands raised by HSE06's shift. Tauc's line is fitted where α is 30,000 to 200,000 per cm, and no gap is given where it ends well below the cells' lowest transitions. The index is at 633 nm, from our DFT code's ε∞, with that spectrum's dispersion.", "check_against_measurements": {"summary": "Against measurements on dense films and bulk glasses of oxides and oxynitrides, this method's mean error, and its root-mean-square error in a change, were: density 1% low and 5% (45 cases); Young's modulus 18% low and 21% (29 cases); index 1% high and 3% (34 cases); dielectric constant κ 3% low and 37% (76 cases); Tauc gap 13% low and 23% (31 cases, and 1 with no value). Over amorphous materials of all sorts, they were 1% high and 2% for 50 bond lengths, and 1% high and 13% for 53 coordination numbers. No formation energy or thermal conductivity was compared. Those cases had ε∞ from VASP's finite field at one k-point, so the index and κ with our DFT code's ε∞ haven't been compared with measurements.", "properties": {"density": {"bar": "met", "least_change_taken_as_resolved": "12%"}, "Young's modulus": {"bar": "missed, with an error in a change of 21% (23% among films), against a bar of 11% and 64% for predicting no change", "least_change_taken_as_resolved": "26%"}, "refractive index": {"bar": "missed, with an error in a change of 4.1% among films, against a bar of 3.5% and 19% for predicting no change", "least_change_taken_as_resolved": "7%"}, "dielectric constant κ": {"bar": "missed, with an error in a change of 37% (45% among films), against a bar of 15% and 90% for predicting no change", "least_change_taken_as_resolved": "57%"}, "mean bond length": {"bar": "missed, with an error in a change of 2.7% among films, against a bar of 2% and 22% for predicting no change", "least_change_taken_as_resolved": "4%"}, "mean coordination number": {"bar": "missed, with an error in a change of 13% (15% among films), against a bar of 10% and 69% for predicting no change", "least_change_taken_as_resolved": "17%"}}}, "atoms_in_the_cell": {"In": 32, "O": 64, "Sn": 8}, "density_g_per_cm3": 6.856, "youngs_modulus_gpa": 109.808, "mean_coordination": 5.7, "mean_bond_length_angstrom": 2.14, "formation_energy_ev_per_atom": -1.787, "static_dielectric_constant": 16.341, "refractive_index": 2.196, "bulk_modulus_gpa": 95.814, "shear_modulus_gpa": 41.944, "electronic_dielectric_constant": 4.501, "hse06_gap_between_levels_at_gamma_ev": 1.953, "failures": [], "structure_from_the_learned_potential": {"cubic_cell_side_angstrom": 11.134, "positions_angstrom": {"In": [[5.464, 7.529, 7.837], [9.781, 10.318, 9.241], [1.428, 3.179, 9.638], [1.792, 10.012, 8.805], [9.433, 10.589, 2.531], [4.951, 2.694, 4.622], [7.68, 0.185, 5.565], [7.802, 2.872, 2.982], [2.147, 1.48, 7.072], [1.966, 7.699, 6.39], [9.285, 2.125, 7.697], [4.572, 10.3, 6.229], [2.902, 3.083, 1.785], [4.32, 8.016, 4.195], [0.927, 10.215, 0.766], [4.354, 5.304, 10.121], [9.83, 4.979, 0.18], [9.773, 5.334, 3.655], [3.618, 4.651, 6.867], [10.871, 2.337, 4.267], [2.321, 0.323, 3.41], [5.527, 5.789, 2.291], [1.962, 6.185, 1.099], [6.986, 5.233, 5.288], [7.809, 8.122, 3.208], [5.461, 2.229, 7.799], [0.604, 8.265, 3.323], [7.699, 5.114, 8.8], [8.931, 7.771, 6.53], [5.621, 10.925, 3.049], [0.18, 7.104, 9.404], [6.442, 10.39, 9.595]], "O": [[6.668, 1.387, 4.056], [8.256, 3.644, 10.433], [7.382, 9.971, 2.352], [4.42, 1.318, 6.222], [3.447, 6.957, 10.986], [9.209, 10.176, 4.621], [8.941, 6.471, 10.021], [9.101, 4.181, 7.564], [1.992, 8.468, 1.576], [10.465, 6.738, 7.395], [4.794, 7.793, 2.217], [8.149, 9.315, 10.042], [9.591, 1.644, 2.719], [5.648, 3.939, 6.323], [3.219, 5.16, 2.503], [2.096, 0.902, 1.225], [10.914, 3.111, 11.073], [7.391, 6.865, 1.547], [0.576, 10.412, 2.885], [4.55, 10.624, 1.27], [0.461, 8.848, 5.427], [5.689, 4.766, 0.516], [9.036, 1.115, 9.504], [3.238, 3.029, 8.093], [9.821, 8.475, 2.446], [1.765, 7.991, 8.372], [10.1, 0.002, 0.544], [6.093, 6.793, 4.172], [8.496, 3.953, 4.663], [9.666, 1.303, 5.808], [4.097, 8.109, 6.272], [0.147, 6.442, 0.244], [0.164, 11.084, 7.827], [3.889, 1.668, 3.165], [0.586, 5.033, 9.028], [8.759, 6.872, 4.661], [5.425, 1.018, 9.727], [3.777, 10.097, 4.086], [9.058, 4.379, 1.985], [7.483, 1.819, 1.036], [0.482, 6.093, 3.009], [5.899, 3.772, 9.16], [4.502, 2.38, 0.549], [1.721, 5.581, 6.357], [2.967, 9.955, 10.527], [2.167, 1.135, 9.573], [4.053, 6.059, 8.222], [1.247, 3.295, 3.089], [7.244, 6.526, 7.044], [6.053, 4.079, 3.394], [6.299, 6.527, 9.576], [5.791, 9.567, 7.85], [11.08, 4.318, 5.111], [9.163, 9.69, 7.208], [7.296, 1.28, 7.312], [0.405, 2.761, 7.618], [2.387, 7.157, 4.328], [0.195, 9.253, 10.118], [5.711, 8.796, 10.756], [2.592, 4.261, 11.062], [6.244, 9.898, 4.97], [1.103, 0.888, 5.154], [2.716, 10.597, 7.088], [3.201, 3.85, 5.03]], "Sn": [[11.069, 4.775, 7.149], [10.727, 10.596, 5.939], [9.408, 1.873, 0.251], [6.323, 2.974, 10.987], [7.406, 7.622, 10.868], [1.844, 5.038, 4.166], [3.968, 8.713, 0.68], [3.64, 0.719, 10.979]]}}, "structure_relaxed_by_dft": {"cubic_cell_side_angstrom": 11.101, "positions_angstrom": {"In": [[5.455, 7.512, 7.829], [9.765, 10.303, 9.225], [1.419, 3.164, 9.601], [1.79, 9.986, 8.774], [9.417, 10.539, 2.525], [4.938, 2.689, 4.608], [7.654, 0.169, 5.567], [7.77, 2.856, 2.964], [2.142, 1.487, 7.03], [1.957, 7.674, 6.389], [9.252, 2.119, 7.695], [4.555, 10.262, 6.205], [2.89, 3.074, 1.773], [4.305, 7.994, 4.187], [0.939, 10.181, 0.768], [4.335, 5.268, 10.09], [9.833, 4.945, 0.146], [9.74, 5.338, 3.607], [3.611, 4.649, 6.847], [10.808, 2.349, 4.257], [2.312, 0.339, 3.405], [5.503, 5.772, 2.287], [1.957, 6.175, 1.104], [6.995, 5.209, 5.285], [7.756, 8.105, 3.221], [5.434, 2.223, 7.781], [0.609, 8.238, 3.322], [7.678, 5.109, 8.77], [8.897, 7.774, 6.501], [5.614, 10.9, 3.025], [0.144, 7.098, 9.382], [6.475, 10.392, 9.546]], "O": [[6.652, 1.377, 4.059], [8.24, 3.628, 10.385], [7.368, 9.946, 2.32], [4.395, 1.308, 6.202], [3.468, 6.925, 10.981], [9.177, 10.128, 4.612], [8.935, 6.465, 9.98], [9.055, 4.172, 7.51], [2.009, 8.455, 1.587], [10.434, 6.735, 7.354], [4.815, 7.799, 2.216], [8.151, 9.272, 9.995], [9.56, 1.63, 2.684], [5.634, 3.928, 6.306], [3.228, 5.137, 2.512], [2.086, 0.907, 1.211], [10.894, 3.065, 11.033], [7.376, 6.836, 1.554], [0.566, 10.388, 2.89], [4.543, 10.609, 1.259], [0.455, 8.823, 5.422], [5.678, 4.742, 0.523], [8.97, 1.109, 9.503], [3.223, 3.035, 8.08], [9.787, 8.422, 2.459], [1.755, 7.96, 8.369], [10.08, 11.082, 0.534], [6.067, 6.761, 4.178], [8.499, 3.922, 4.63], [9.622, 1.306, 5.791], [4.086, 8.078, 6.265], [0.146, 6.439, 0.255], [0.161, 11.078, 7.812], [3.887, 1.669, 3.144], [0.516, 5.009, 9.028], [8.722, 6.836, 4.655], [5.41, 1.023, 9.693], [3.765, 10.077, 4.074], [9.038, 4.345, 1.949], [7.44, 1.791, 1.033], [0.493, 6.069, 2.98], [5.88, 3.766, 9.126], [4.485, 2.385, 0.536], [1.716, 5.56, 6.354], [2.962, 9.923, 10.49], [2.167, 1.122, 9.522], [4.034, 6.051, 8.206], [1.231, 3.275, 3.067], [7.226, 6.515, 7.03], [6.043, 4.062, 3.39], [6.282, 6.508, 9.566], [5.774, 9.557, 7.826], [11.048, 4.323, 5.084], [9.122, 9.689, 7.196], [7.264, 1.264, 7.312], [0.395, 2.76, 7.58], [2.378, 7.127, 4.323], [0.202, 9.228, 10.095], [5.714, 8.8, 10.707], [2.562, 4.254, 11.034], [6.239, 9.832, 4.938], [1.094, 0.905, 5.135], [2.682, 10.552, 7.034], [3.157, 3.791, 5.037]], "Sn": [[11.024, 4.769, 7.123], [10.701, 10.576, 5.923], [9.382, 1.853, 0.291], [6.309, 2.962, 10.945], [7.397, 7.603, 10.845], [1.835, 5.011, 4.156], [3.979, 8.695, 0.67], [3.636, 0.721, 10.934]]}}, "run_times": ["r²SCAN response to a field in our DFT code, 4 runs (101 to 104 atoms): 30 to 38 s each on one H100."]}